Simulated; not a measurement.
{"formula": "NdRuGe", "space_group": "P4/nmm", "property": "electric field gradients and quadrupole couplings", "method": {"name": "r²SCAN", "program": "our DFT code", "known_error": "In our tests on 74 crystals, 83 quadrupole couplings of various elements lay typically 10% from the measured ones, and within 25% four times in five, though small ones can be far off."}, "notes": ["The gradients are for atoms at rest. Vzz is the tensor's principal value of largest size. A coupling is the size of eQVzz/h, for the isotope's tabulated quadrupole moment Q (Stone, IAEA, INDC(NDS)-0833, 2021).", "In our tests on five metals of lanthanides with 4f in the core, each relaxed in both codes, our DFT code's and VASP's gradients at atoms other than the lanthanide and Pt differed by up to a quarter, and small ones and their asymmetries by more.", "Any hyperfine field from the 4f moments of Nd is left out.", "The remaining notes are on the crystal's structure and ground state.", "Nd is calculated as trivalent, with its 4f electrons held in the core, so their moment and levels are left out. Its PAW file is pslibrary's, regenerated with an added f projector that was set by agreement with VASP."], "caution": "Some of these results are doubtful; see the notes after them.", "values": {"sites": {"Nd": {"Vzz_1e21_V_per_m2": null}, "Ru": {"Vzz_1e21_V_per_m2": 3.35, "asymmetry": 0.0, "isotope": "101Ru", "quadrupole_coupling_size_MHz": 37.3, "highest_NQR_line_MHz": 11.2}, "Ge": {"Vzz_1e21_V_per_m2": -0.86, "asymmetry": 0.0, "Vzz_axis": "along c", "isotope": "73Ge", "quadrupole_coupling_size_MHz": 4.08, "highest_NQR_line_MHz": 0.68}}}, "structure": {"origin_choice": 2, "cell": {"a": 4.308, "c": 6.852}, "sites": [["Nd", "2c", 0.25, 0.25, 0.3114], ["Ru", "2a", 0.75, 0.25, 0], ["Ge", "2c", 0.25, 0.25, 0.81]], "relaxed_in": "r²SCAN", "starting_structure": "a calculated one from the Materials Project"}, "ground_state": {"method": "r²SCAN", "program": "our DFT code", "energy_above_hull_meV_per_atom": 0, "magnetic_order_without_4f_moments": "none"}, "notes_on_the_results": {"notes": ["In 10²¹ V/m², Vzz comes out as −4.4 (asymmetry 0.00) at Nd. That isn't given as a value, since the 4f electrons are frozen as a round shell, which leaves out their own gradient.", "By Löwdin's projections, Ge's p orbital along the axis of Vzz holds 1.07 electrons, and the two across it 0.97 each on average. These counts move charge from anions to cations, so they compare only between sites with like neighbours, and to about 0.03 electron. In our tests an imbalance of under 0.2 electron followed the gradient poorly.", "At Ru, a coarser mesh of k-points may change the gradient by up to a quarter, or by 0.04 × 10²¹ V/m² where it is small.", "The remaining notes are on the crystal's structure and ground state.", "Learned potentials relaxed some other structures of this formula and put them higher, and DFT didn't calculate them, so one may still be lower."]}, "run_times": {"this_property": ["Our DFT code, r²SCAN single point with electric field gradients (6 atoms, 3,072 k-points): 12 s on 16 vCPUs (AMD EPYC).", "Our DFT code, r²SCAN single point with electric field gradients (6 atoms, 1,440 k-points): 14 s on 4 vCPUs (AMD EPYC).", "Our DFT code, r²SCAN single point (6 atoms, 640 k-points): 16 s on 4 vCPUs (AMD EPYC).", "Together these used 5.2 vCPU-minutes."]}}